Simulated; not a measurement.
{"formula": "Ca2MgPuO6", "space_group": "P2_1/c", "property": "relaxed structure and formation energy", "method": {"name": "r²SCAN", "program": "dft", "known_error": "On compounds of Pa to Cm in our tests, with or without rVV10, it missed over 50 measured formation enthalpies by 0.07 to 0.08 eV per atom and 147 volumes by 2.2% on average."}, "notes": ["A learned potential took the relaxation's first steps, and DFT finished it. No distortion of lower symmetry was looked for, except any that an order of spins or orbitals brings, so the crystal may be unstable against one.", "The values with spin–orbit coupling rest on a further run, with no atom moved and the spins started along c. All the others leave it out. With Pa to Cm we haven't tested the coupling's effect on the formation energy against measurement, and it can differ much between functionals and between programs.", "The hull is built from a list of measured and predicted phases of these elements, in the same method. Most of those were relaxed by a learned potential and then loosely by DFT, which in a few left the potential's cell as it was.", "In our tests the cohesive energies of Th to Cm missed by up to 1 eV per atom.", "The density takes Pu's mass number as 244.", "A label such as O1 counts that element's sites, in the structure's order.", "Our list of phases has no other structure of this formula, so none was compared.", "A partly filled 5f shell has several states in r²SCAN, and a calculation can end in one that is up to 0.1 eV per atom above the lowest, with another gap and another ranking of the magnetic orders.", "The moments on plutonium are the spins alone, without the orbital moment, which opposes the spin and is usually as large or larger. The real moments on plutonium, and their order, may be quite different, or they may vanish.", "Plutonium has no stable isotope, so this crystal is radioactive.", "r²SCAN can choose the wrong magnetic order, or give one to a crystal that really has none."], "values": {"formation_energy_eV_per_atom": -3.039, "energy_above_hull_meV_per_atom": 31, "cohesive_energy_eV_per_atom": 5.66, "band_gap_eV": 0.69, "gap_is_direct": false, "least_direct_gap_eV": 0.73, "density_g_per_cm3": 5.86, "volume_Å3_per_atom": 12.59, "magnetic_order": "ferromagnetic", "kind_of_order_is_decided_in_this_method": true, "net_moment_μB_per_formula_unit": 2.0, "formation_energy_with_spin_orbit_eV_per_atom": -3.099, "band_gap_with_spin_orbit_eV": 1.36, "dimensions_of_bonding": 3, "is_polar": false, "nearest_neighbours_Å": {"Pu–O": 2.05, "Mg–O": 2.1, "Ca–O": 2.32}, "neighbours": {"Ca": "8 O at 2.32 to 2.87 Å [1 more O at 3.34 Å]", "Mg": "6 O (4 at 2.10 and 2 at 2.11 Å) [MgO₆ octahedron, angles 87 to 93°]", "Pu": "6 O (2 at 2.05 and 4 at 2.06 Å) [PuO₆ octahedron]", "O1": "1 Pu at 2.05 Å, 1 Mg at 2.10 Å and 3 Ca (1 at 2.36, 1 at 2.66 and 1 at 2.77 Å)", "O2": "1 Pu at 2.06 Å, 1 Mg at 2.10 Å and 3 Ca (1 at 2.37, 1 at 2.59 and 1 at 2.87 Å)", "O3": "1 Pu at 2.06 Å, 1 Mg at 2.11 Å and 2 Ca at 2.32 and 2.41 Å"}, "shortest_distances_of_other_pairs_Å": {"Ca–Mg": 3.22, "Ca–Pu": 3.24, "Ca–Ca": 3.88, "Mg–Pu": 3.97}, "lowest_mixture_of_other_formulas": [{"formula": "Ca2PuO5", "space_group": "P2_1/c", "share_of_atoms": 0.8, "formation_energy_eV_per_atom": -3.094, "structure_is_by_analogy": true}, {"formula": "MgO", "space_group": "Fm-3m", "share_of_atoms": 0.2, "formation_energy_eV_per_atom": -2.973, "structure_is_from": "the Materials Project"}], "energy_above_that_mixture_meV_per_atom": 31}, "structure": {"cell": {"a": 5.55, "b": 5.715, "c": 9.67, "beta": 124.79}, "sites": [["Ca", "4e", 0.2336, 0.0547, 0.7476], ["Mg", "2a", 0, 0, 0], ["Pu", "2d", 0.5, 0, 0.5], ["O", "4e", 0.1482, 0.196, 0.448], ["O", "4e", 0.244, 0.7053, 0.4417], ["O", "4e", 0.3597, 0.0411, 0.2527]], "relaxed_in": "r²SCAN", "before_relaxation": {"source": "a calculated one from the Alexandria database", "space_group": "P2_1/c", "cell": {"a": 5.593, "b": 5.773, "c": 9.741, "beta": 124.53}, "sites": [["Ca", "4e", 0.2325, 0.0533, 0.747], ["Mg", "2a", 0, 0, 0], ["Pu", "2d", 0.5, 0, 0.5], ["O", "4e", 0.1503, 0.1975, 0.4476], ["O", "4e", 0.2441, 0.7062, 0.4404], ["O", "4e", 0.3599, 0.0417, 0.253]]}}, "notes_on_the_results": {"notes": ["Through its 8 O, Ca shares faces with 1 Mg and 1 Pu, edges with 4 Ca, 2 Mg and 2 Pu, and corners with 6 Ca, 1 Mg and 1 Pu. Through its 6 O, Mg shares faces with 2 Ca, edges with 4 Ca, and corners with 2 Ca and 6 Pu. Through its 6 O, Pu shares faces with 2 Ca, edges with 4 Ca, and corners with 2 Ca and 6 Mg.", "The formation energy is relative to fcc Ca, hcp Mg, distorted δ-Pu (not its usual form, antiferromagnetic in r²SCAN, unlike the real metal) and O₂ molecules.", "The band gap is indirect, from the zone-boundary point k = (0.5, 0, 0) to Γ. Both edges of the gap belong to the majority spin. The least direct gap within one spin lies at the zone-boundary point k = (0.5, 0, 0). r²SCAN puts the filled 5f levels of plutonium too high and the empty ones too low, so the real gap may be much wider than r²SCAN's, as it was by 1.5 to 2 eV in our tests of three dioxides. Here k is in the reciprocal axes of the conventional cell.", "Spin–orbit coupling takes its largest spin moment from 2.02 to 0.03 μB."]}, "run_times": {"relaxation_and_ground_state": ["The learned potential PET-OMat, first guess at the structure, which DFT may not use (20 atoms): 8 s on 4 vCPUs (AMD EPYC).", "r²SCAN single point, 2 runs (20 atoms): 28 s (72 k-points, light settings) and 2.1 min (36 k-points, spin-polarised) on 4 vCPUs (Intel Xeon).", "r²SCAN single point, 23 runs (spin-polarised): from 21 s (20 atoms, 72 k-points, light settings) to 6.2 min (40 atoms, 96 k-points) on 16 vCPUs (Intel Xeon), summing to 45 min.", "r²SCAN relaxation (20 atoms, 72 k-points, spin-polarised, 9 steps): 2.4 min on 16 vCPUs (Intel Xeon).", "r²SCAN single point with band energies, 4 runs (20 atoms, spin-polarised): from 31 s (60 k-points, bands at 17 k-points) to 3.0 min (192 k-points, bands at 164 k-points) on 16 vCPUs (Intel Xeon), summing to 6.8 min.", "r²SCAN+SOC single point with band energies, 4 runs (20 atoms, 60 k-points): from 2.4 min (bands at 17 k-points) to 16 min (with a search for the band edges over many further k-points) on 16 vCPUs, summing to 36 min.", "Together these used 24 vCPU-hours."]}}